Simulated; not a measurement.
{"formula": "Sc2Hf2N3", "space_group": "C2/m", "property": "Bader charges", "method": {"name": "r²SCAN, with Bader's analysis of the density", "program": "our DFT code", "known_error": "In our tests on over 100 crystals, our DFT code's and VASP's mean charges of an element differed by 0.01 e in the median, and by about 0.3 e at most, in perchlorates, where our DFT code's match a calculation with all the electrons."}, "notes": ["A Bader charge is not an oxidation state: in a salt it's usually smaller, and in an alloy it also counts how the atoms share the space.", "Our own script averages the atoms' charges, and gives any maximum of the density on a bond between two like atoms of a non-metal or metalloid to those atoms.", "Electrons between the atoms, as in an electride, count as an atom's unless the density has a maximum there.", "The values leave out spin–orbit coupling."], "values": {"mean_charges_e": {"Sc": 1.66, "Hf": 1.32, "N": -1.99}, "mean_basin_volumes_Å3": {"Sc": 9.7, "Hf": 16.7, "N": 13.2}}, "structure": {"cell": {"a": 10.665, "b": 3.219, "c": 5.502, "beta": 101.82}, "sites": [["Sc", "4i", 0.3743, 0, 0.1246], ["Hf", "4i", 0.1327, 0, 0.3621], ["N", "2a", 0, 0, 0], ["N", "4i", 0.2503, 0, 0.7507]], "relaxed_in": "r²SCAN", "starting_structure": "a calculated one from the Alexandria database"}, "ground_state": {"method": "r²SCAN", "program": "our DFT code", "energy_above_hull_meV_per_atom": 90, "magnetic_order": "none"}, "notes_on_the_results": {"notes": ["The remaining notes are on the crystal's structure and ground state.", "Another structure of this formula, one from Alexandria in space group C2/m too but with its atoms arranged differently, lies 20 meV per atom below the crystal."]}, "run_times": {"this_property": ["Our DFT code, r²SCAN single point with Bader charges (7 atoms, 972 k-points): 37 s on 4 vCPUs (AMD EPYC)."]}}